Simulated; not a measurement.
{"formula": "Ca3Zn3Al8", "space_group": "Immm", "property": "optical response and colour of a metal", "method": {"name": "r²SCAN", "program": "dft", "known_error": "In our tests on 21 metals, its reflectance near 633 nm missed the measured one by 4 percentage points in the median, but by 19 to 28 in copper, TiN and AuAl₂, and in an earlier test by 38 in VN."}, "notes": ["The spectrum is that of independent particles, without local fields or spin–orbit coupling. The free electrons' damping isn't calculated, but taken as 0.1 eV. The transitions between bands are smeared by 0.1 eV, and their lifetimes, which would smooth peaks and dips, are left out.", "A reflectance is a flat surface's at normal incidence, and the colour is that of its mirror reflection in daylight. They and ε are means over polarisations. The film is free-standing and has that mean ε, and the sunlight is AM1.5G. The sphere is far smaller than the wavelength, and a value for a range is a mean over photon energy. The dip is the lowest clear local minimum from 390 to 750 nm, and its place is only rough.", "The lowest plasmon is taken as the first energy at which ε₁ rises through zero with an ε₂ under 2, or under 5 if that zero is sharp. The strongest peak of energy loss can lie far higher. Over 8 eV ε₁ often grazes zero, so the plasmon can be many eV wide, and another zero could have counted. Its energy hasn't been tested against measurement."], "structure": {"cell": {"a": 4.378, "b": 10.063, "c": 12.44}, "sites": [["Ca", "2a", 0, 0, 0], ["Ca", "4i", 0, 0, 0.3065], ["Zn", "2d", 0.5, 0, 0.5], ["Zn", "4h", 0, 0.2004, 0.5], ["Al", "8l", 0, 0.283, 0.1318], ["Al", "8l", 0, 0.367, 0.3414]], "relaxed_in": "r²SCAN", "starting_structure": "a calculated one from the Alexandria database"}, "values": {"unscreened_plasma_energy_of_free_electrons_eV": 4.37, "least_unscreened_plasma_energy_over_polarisations_eV": 3.64, "polarisation_of_plasmon_and_onset": "along a", "lowest_plasmon_eV": 13.29, "interband_onset_eV": null, "reflectance_percent": {"450 nm": 67, "550 nm": 64, "633 nm": 62, "650 nm": 61}, "permittivity_at_633_nm": {"ε1": -3.0, "ε2": 32}, "dip_in_reflectance": {"wavelength_nm": 700, "reflectance_percent": 59}, "interband_ε2": {"0.5 eV": 55, "0.75 eV": 59, "1 eV": 46, "1.25 eV": 34, "1.5 eV": 29, "2 eV": 31, "3 eV": 17, "5 eV": 4.4}, "plasmonic_quality_−ε1/ε2_at_633_nm": 0.09, "colour_CIELAB": {"L*": 84, "a*": 0, "b*": -3, "C*": 3}, "sunlight_absorbed_by_an_opaque_piece_percent": 34, "daylight_through_a_10_nm_film_percent": 14, "width_of_hyperbolic_range_eV": 0.0, "absorption_of_a_small_sphere_in_water_um2_per_um3": {"400 to 700 nm": 10, "700 to 1350 nm": 4.4}, "mean_interband_ε2_from_800_to_2500_nm": 45}, "ground_state": {"method": "r²SCAN", "program": "dft", "energy_above_hull_meV_per_atom": 86, "magnetic_order": "none"}, "notes_on_the_results": {"notes": ["The free electrons' plasma energy is 4.37 eV (4.9 along a, 4.5 along b and 3.6 along c). The plasmon is given for light polarised along a, where the crystal conducts best. That polarisation's ε₁ first rises through zero at 1.56 eV, but with an ε₂ of 27 that is too damped to count as a plasmon. The lowest zero that is sharp, or has little loss, is the plasmon at 13.29 eV.", "For light polarised along a, the ε₂ of the transitions between bands is already over 1 at 0.3 eV, the lowest energy that is looked at, so no onset is given. A clear window, in which it stays under 1 just above the plasmon, is looked for only where the plasmon lies under 5 eV.", "At 633 nm, by axis, ε is 0.65 + 32i along a, −2.0 + 25i along b and −7.6 + 39i along c. Depending on the polarisation, it reflects 61% along a, 58% along b and 67% along c, a contrast of 9 points.", "The absorption of a small sphere of it in water has no strong, clear peak between 0.5 and 5 eV, but rises to 94 μm² per μm³ by 5 eV. The sphere's plasmon needs ε₁ near −3.5 and a small ε₂.", "From 0.47 eV to 1.03 eV, ε₁ is negative for one polarisation and positive for another, and that is the widest of several such stretches. But to count as hyperbolic it has to be larger in size than ε₂ in both, and no such range is 0.05 eV wide. Within that stretch it comes nearest at 0.61 eV, where ε is −52 + 56i along a, −27 + 77i along b and 26 + 60i along c."]}, "run_times": {"this_property": ["r²SCAN single point with independent-particle optics (14 atoms, 288 k-points, 144-point k-mesh for the optics, 141 bands, k·p interpolation between the k-points): 41 s on 16 vCPUs (AMD EPYC)."]}}